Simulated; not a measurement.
{"formula": "AgAuTe4", "space_group": "P2/c", "property": "the optical frequencies, with the atoms that move in each", "method": {"name": "lattice dynamics at Γ, starting from the crystal as relaxed in PBE+D3", "program": "our DFT code", "run_in": "PBE+D3", "as_run": ["Our DFT code calculated the vibrations at Γ by perturbation theory in PBE+D3, for the relaxed crystal."], "in_general": "The harmonic frequencies at the zone centre of the primitive cell are calculated in the ground state's own method and magnetic order, for a metal or an insulator. They leave out the longitudinal shift, anharmonicity and the rest of the zone, so they can't show that a crystal is stable. Against 15 or more crystals' measurements, r²SCAN's and HSE06's highest frequency was typically 2 or 3% off, more if soft. Our DFT code gives the force constants, or VASP the forces on displaced atoms, from which our own scripts take them. The scripts impose the crystal's symmetry and the acoustic sum rule, and find the modes."}, "notes": ["Our DFT code calculated the vibrations at Γ by perturbation theory in PBE+D3, for the relaxed crystal."], "values": {"lowest_optical_vibration_at_Γ_in_cm⁻¹": 47, "highest_vibration_at_Γ_without_the_longitudinal_shift_in_cm⁻¹": 167}, "structure": {"cell": {"a": 8.877, "b": 4.359, "c": 10.134, "beta": 124.33}, "sites": [["Ag", "2e", 0, 0.0115, 0.25], ["Au", "2b", 0.5, 0.5, 0], ["Te", "4g", 0.1962, 0.4809, 0.2005], ["Te", "4g", 0.3118, 0.0723, 0.0506]], "relaxed_in": "PBE+D3", "starting_structure": "a measured one from the Crystallography Open Database"}, "notes_on_the_results": {"notes": ["Optical vibrations at Γ in cm⁻¹, each with the element that has the largest share of its kinetic energy: 47 (49% Te), 48 (54% Te), 49 (79% Te), 50 (53% Te), 57 (65% Au), 57 (78% Te), 58 (54% Ag), 63 (50% Te), 64 (50% Te), 65 (85% Te), 66 (35% Te), 73 (47% Te), 76 (62% Te), 92 (100% Te), 97 (73% Te), 99 (52% Te), 99 (84% Te), 105 (89% Te), 106 (79% Te), 107 (66% Te), 121 (99% Te), 123 (100% Te), 124 (98% Te), 126 (99% Te), 131 (85% Te), 134 (99% Te), 147 (100% Te), 153 (54% Te), 154 (51% Te), 163 (63% Ag), 166 (44% Ag), 166 (53% Au), 167 (48% Te).", "Each element's frequency in cm⁻¹, if one of its atoms moved in every primitive cell, all in step, with the other atoms held, as a root mean square over sites and directions: Ag 100, Au 104 and Te 106. The root mean square of all the frequencies at Γ, with the three acoustic ones as zero, is 104 cm⁻¹."]}, "run_times": {"this_calculation": ["Our DFT code, PBE+D3 DFPT Γ-point phonons with their ground state (12 atoms, 300 k-points): 18 min on 16 vCPUs (AMD EPYC)."]}}